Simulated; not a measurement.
{"molecule": "MoCp2Me2", "what": "How bis(cyclopentadienyl)dimethylmolybdenum ionises, takes up an electron and breaks into ions, in the gas", "formula": "C12H16Mo", "ligands": {"Cp": "cyclopentadienyl", "Me": "methyl"}, "about": "Each species is calculated as one molecule in vacuum, in its lowest form found. Molecules are chosen to fill series, and some have never been made.", "series": ["The ions of MCp2Me2, in the gas", "The ions of MoCp2X2, in the gas", "The ions of MoCpₙMe2, in the gas", "The ions of MoCp2Meₙ, in the gas", "Ions by the loss of Cp from MCp2Me2, in the gas", "Ions by the loss of Cp from MoCp2X2, in the gas", "Ions by the loss of Cp from MoCp2Meₙ, in the gas", "Ions by the loss of Me from MCp2Me2, in the gas", "Ions by the loss of X from MoCp2X2, in the gas", "Ions by the loss of Me from MoCpₙMe2, in the gas"], "method": {"program": "PySCF 2.15.1, with density fitting. Our own code converges most of its orbitals, by direct minimisation, moves the atoms, and does some of its sums in a faster order.", "structures": "Relaxed in ωB97X-D3(BJ) and def2-TZVP (def2-SVP on C and H past 12 atoms), with core potentials beyond Kr, and with diffuse s and p functions for an anion. Differences of its forces gave the harmonic vibrations. Hirshfeld's charges and spins rest on spherical, spin-restricted Hartree–Fock atoms in their ground configurations, with fractional fillings.", "search": "A neutral's shapes, conformers and spins were searched with the learned potential OrbMol-v2, and then with DFT. Each ion was relaxed in its likely spins, first in def2-SVP, from the neutral's structure, from forms that the potential proposed and, with up to 8 atoms, from stretched and bent ones. It's the lowest form that any start reached, even if its bonds changed. Other isomers weren't searched for, and may lie lower.", "energies": "Differences of single points on those structures, with all electrons and scalar relativity (X2C), in x2c-TZVPPall with diffuse s, p and d functions (on H, x2c-TZVPall with a diffuse s). Each electronic state is the lowest found in ωB97X-D3(BJ), and the other methods start from it. Open shells are unrestricted, and so is a singlet where that was found to lower it. The main method is ωB97M-V, whose VV10 term is added after convergence, and B2GP-PLYP is a double hybrid. Each species has the spin that is lowest in ωB97M-V, unless all three other functionals put another lower. PBE0, and r²SCAN more so, tend to spread a hole or an extra electron too widely, which makes such ions too stable. An anion counts only if it holds its electron, in ωB97M-V and at its own structure, since the energy of one that doesn't depends on the basis.", "shared_terms": "Every method's value includes the same spin–orbit shift, from two-component X2C with Boettger's screening, in a split-valence basis, with 30% exact and 70% non-collinear Slater exchange, whose spin part is scaled where a transition metal's spin would otherwise change. In tests that scaling itself lowered a state by up to 0.14 eV (2% of an ionisation energy), and which states had it isn't recorded. The shift can also miss much of a degenerate level's lowering, which matters most in small radicals of heavy metals. Adiabatic values and thresholds are for 0 K, with the same unscaled zero-point energies. Vertical ones have none. An affinity is positive where the anion lies below the neutral.", "neutrals_whose_search_was_refined_in_PBE0-D3(BJ)_in_dft": ["Cp", "CH3"]}, "checks_against_measurements": ["On 24 measured vertical ionisation energies of transition metals' compounds (d⁰ and d¹⁰ halides and oxides, metallocenes and two carbonyls), ωB97M-V is off by a mean of 0.22 eV (2.3%), which passes the limit of 5% that was set beforehand, as do its trends. It had no case like this one, so this counts as unchecked.", "On 23 measured adiabatic ionisation energies of transition metals' compounds (small oxides, carbonyls, Cp compounds and three monofluorides), ωB97M-V is off by a mean of 0.22 eV (2.9%), which passes the limit of 5% that was set beforehand, as do its trends. It had no case like this one, so this counts as unchecked.", "On 36 measured adiabatic electron affinities of transition metals' compounds (mostly oxides and carbonyls, with only two halides), ωB97M-V is off by a mean of 0.20 eV (9.8%), which passes the limit of 12% that was set beforehand, as do its trends. It had no case like this one, so this counts as unchecked.", "On 14 measured vertical detachment energies (two thirds of them of metal halides' closed-shell anions), ωB97M-V is off by a mean of 0.13 eV (2.7%), but that is too few to judge. It gave no value for 1 more. Its mean signed error is -2.0%, and its largest is 0.22 eV. Its differences between related molecules are 17% off, and 5 of the 5 that are clearly not zero have the right sign. The other methods' mean errors are PBE0-D3(BJ) 11.1% on 14, r²SCAN-D4 15.0% on 14, B2GP-PLYP-D3(BJ) 5.4% on 14, CCSD(T) 1.2% on 14.", "On 16 measured thresholds of dissociative ionisation (of halomethanes, three hydrides and three carbonyls), ωB97M-V is off by a mean of 0.25 eV (2.1%), which passes the limit of 3% that was set beforehand, as do its trends. It had no case like this one, so this counts as unchecked.", "Vertical affinities and the other thresholds have no check of their own."], "check_of_the_search": "120 of these molecules, of up to 25 atoms, were drawn at random and calculated again from other starts, with twice the search. Of 63 main-group ones, 59 kept their ionisation energies and adiabatic affinity within 0.05 eV (about 0.5% of an ionisation energy), and in 1 a value changed by over 0.2 eV or only one search found the ion. Of 57 with a transition metal, 54 kept their ionisation energies and adiabatic affinity within 0.05 eV (about 0.5% of an ionisation energy), and in none a value changed by over 0.2 eV or only one search found the ion.", "check_in_a_second_code": "Psi4 1.11 repeated ωB97M-V's single points for 56 small molecules drawn at random, from its own first guess and with no search for the electronic state. Of 99 adiabatic ionisation energies and affinities, 88 agree within 0.02 eV (about 0.2% of an ionisation energy, or 1% of an affinity), and 9 differ by over 0.1 eV. In 8 of those Psi4's total energies are the higher, as they would be if it stopped in a higher state. The median difference is 0.3 meV. ", "doubts": ["Some of these results are doubtful; see the notes after them."], "ionisation": {"vertical_ionisation_energy": {"eV": {"ωB97M-V": 6.07, "PBE0-D3(BJ)": 5.98, "r²SCAN-D4": 5.97, "B2GP-PLYP-D3(BJ)": 6.07}, "agreement": "They agree on its sign, and span 0.10 eV (2% of ωB97M-V's).", "of_which_eV": {"spin–orbit": 0.0}}, "adiabatic_ionisation_energy": {"eV": {"ωB97M-V": 5.84, "PBE0-D3(BJ)": 5.78, "r²SCAN-D4": 5.73, "B2GP-PLYP-D3(BJ)": 5.86}, "agreement": "They agree on its sign, and span 0.13 eV (2% of ωB97M-V's).", "of_which_eV": {"zero-point": 0.04, "spin–orbit": 0.0}}, "the_ion's_relaxation_from_the_neutral's_structure_in_ωB97M-V_eV": -0.27, "the_orbital_that_is_emptied_in_ωB97M-V": {"percent_on": {"Mo 4d": 76, "C 2p": 18}, "rms_radius_Å": 1.6, "without_that_electron_it_is_a": "doublet"}}, "attachment": {"adiabatic_electron_affinity": {"eV": {"ωB97M-V": 0.15, "PBE0-D3(BJ)": 0.11, "r²SCAN-D4": 0.24, "B2GP-PLYP-D3(BJ)": -0.08}, "agreement": "They disagree on its sign, and span 0.32 eV (213% of ωB97M-V's).", "of_which_eV": {"zero-point": 0.22, "spin–orbit": 0.0}}, "anion's_vertical_detachment_energy": {"eV": {"ωB97M-V": 1.01, "PBE0-D3(BJ)": 0.95, "r²SCAN-D4": 0.94, "B2GP-PLYP-D3(BJ)": 0.97}, "agreement": "They agree on its sign, and span 0.07 eV (7% of ωB97M-V's).", "of_which_eV": {"spin–orbit": 0.0}}, "the_extra_electron's_orbital_in_the_relaxed_anion_in_ωB97M-V": {"percent_on": {"Mo 4d": 59, "C 2p": 32}, "rms_radius_Å": 2.0, "note": "One of the two states is a broken-symmetry singlet, which can make this orbital too local.", "without_that_electron_it_is_a": "singlet"}, "notes": ["At the neutral's structure, MoCp2Me2⁻ isn't bound in these calculations, so no vertical affinity is given."]}, "breaking": {"a_threshold_is": "The least energy that an electron has to bring, for two parts at rest in their lowest forms. An ion can appear later than that, since no barrier or rate of breaking is calculated, and attachment happens only at the molecule's resonances, which aren't calculated either. A negative threshold means that the step gives out energy. To break a bond into neutrals or an ion pair, an electron usually has to excite the molecule first, which can take several eV more than the energy given. Only the breaks that are listed were calculated, and another, such as one within a ligand or the loss of H2 or HX, may need less.", "breaks": [{"parts": [{"species": "MoCpMe2", "name": "(cyclopentadienyl)dimethylmolybdenum", "spins": {"MoCpMe2": "quartet", "MoCpMe2⁺": "triplet", "MoCpMe2⁻": "triplet"}, "in_ωB97M-V_eV": {"adiabatic ionisation energy": 6.22, "adiabatic electron affinity": 0.87}}, {"species": "Cp", "name": "cyclopentadienyl radical", "spins": {"Cp": "doublet", "Cp⁺": "triplet", "Cp⁻": "singlet"}, "in_ωB97M-V_eV": {"adiabatic ionisation energy": 8.32, "adiabatic electron affinity": 1.78}}], "thresholds": [{"bond dissociation energy at 0 K": "MoCp2Me2 → MoCpMe2 + Cp", "eV": {"ωB97M-V": 3.64, "PBE0-D3(BJ)": 3.52, "r²SCAN-D4": 3.43, "B2GP-PLYP-D3(BJ)": 4.21}, "agreement": "They agree on its sign, and span 0.78 eV (21% of ωB97M-V's).", "of_which_eV": {"zero-point": -0.37, "spin–orbit": 0.0}}, {"dissociative ionisation": "e⁻ + MoCp2Me2 → MoCpMe2⁺ + Cp + 2 e⁻", "eV": {"ωB97M-V": 9.87, "PBE0-D3(BJ)": 9.67, "r²SCAN-D4": 9.48, "B2GP-PLYP-D3(BJ)": 10.35}, "agreement": "They agree on its sign, and span 0.87 eV (9% of ωB97M-V's).", "of_which_eV": {"zero-point": -0.38, "spin–orbit": 0.0}, "dissociation_energy_of_MoCp2Me2⁺_into_these_in_ωB97M-V_eV": 4.03}, {"dissociative ionisation": "e⁻ + MoCp2Me2 → MoCpMe2 + Cp⁺ + 2 e⁻", "eV": {"ωB97M-V": 11.96, "PBE0-D3(BJ)": 11.76, "r²SCAN-D4": 11.63, "B2GP-PLYP-D3(BJ)": 12.4}, "agreement": "They agree on its sign, and span 0.77 eV (6% of ωB97M-V's).", "of_which_eV": {"zero-point": -0.29, "spin–orbit": 0.0}, "dissociation_energy_of_MoCp2Me2⁺_into_these_in_ωB97M-V_eV": 6.12}, {"dissociative attachment": "e⁻ + MoCp2Me2 → MoCpMe2⁻ + Cp", "eV": {"ωB97M-V": 2.77, "PBE0-D3(BJ)": 2.86, "r²SCAN-D4": 2.76, "B2GP-PLYP-D3(BJ)": 3.36}, "agreement": "They agree on its sign, and span 0.60 eV (22% of ωB97M-V's).", "of_which_eV": {"zero-point": -0.44, "spin–orbit": -0.01}, "dissociation_energy_of_MoCp2Me2⁻_into_these_in_ωB97M-V_eV": 2.92}, {"dissociative attachment": "e⁻ + MoCp2Me2 → MoCpMe2 + Cp⁻", "eV": {"ωB97M-V": 1.86, "PBE0-D3(BJ)": 1.79, "r²SCAN-D4": 1.75, "B2GP-PLYP-D3(BJ)": 2.37}, "agreement": "They agree on its sign, and span 0.62 eV (33% of ωB97M-V's).", "of_which_eV": {"zero-point": -0.37, "spin–orbit": 0.0}, "dissociation_energy_of_MoCp2Me2⁻_into_these_in_ωB97M-V_eV": 2.01}, {"ion pair": "e⁻ + MoCp2Me2 → MoCpMe2⁺ + Cp⁻ + e⁻", "eV": {"ωB97M-V": 8.08, "PBE0-D3(BJ)": 7.94, "r²SCAN-D4": 7.79, "B2GP-PLYP-D3(BJ)": 8.51}, "agreement": "They agree on its sign, and span 0.72 eV (9% of ωB97M-V's).", "of_which_eV": {"zero-point": -0.37, "spin–orbit": 0.0}}]}, {"parts": [{"species": "MoCp2Me", "name": "bis(cyclopentadienyl)(methyl)molybdenum", "spins": {"MoCp2Me": "doublet", "MoCp2Me⁺": "triplet", "MoCp2Me⁻": "singlet"}, "in_ωB97M-V_eV": {"adiabatic ionisation energy": 5.86, "adiabatic electron affinity": 0.65}}, {"species": "CH3", "name": "methyl radical", "spins": {"CH3": "doublet", "CH3⁺": "singlet", "CH3⁻": "singlet"}, "in_ωB97M-V_eV": {"adiabatic ionisation energy": 9.74, "adiabatic electron affinity": 0.05}}], "thresholds": [{"bond dissociation energy at 0 K": "MoCp2Me2 → MoCp2Me + CH3", "eV": {"ωB97M-V": 1.81, "PBE0-D3(BJ)": 1.79, "r²SCAN-D4": 1.69, "B2GP-PLYP-D3(BJ)": 2.01}, "agreement": "They agree on its sign, and span 0.32 eV (18% of ωB97M-V's).", "of_which_eV": {"zero-point": -0.27, "spin–orbit": 0.0}}, {"dissociative ionisation": "e⁻ + MoCp2Me2 → MoCp2Me⁺ + CH3 + 2 e⁻", "eV": {"ωB97M-V": 7.67, "PBE0-D3(BJ)": 7.55, "r²SCAN-D4": 7.46, "B2GP-PLYP-D3(BJ)": 7.87}, "agreement": "They agree on its sign, and span 0.41 eV (5% of ωB97M-V's).", "of_which_eV": {"zero-point": -0.22, "spin–orbit": 0.0}, "dissociation_energy_of_MoCp2Me2⁺_into_these_in_ωB97M-V_eV": 1.83}, {"dissociative ionisation": "e⁻ + MoCp2Me2 → MoCp2Me + CH3⁺ + 2 e⁻", "eV": {"ωB97M-V": 11.54, "PBE0-D3(BJ)": 11.78, "r²SCAN-D4": 11.85, "B2GP-PLYP-D3(BJ)": 11.78}, "agreement": "They agree on its sign, and span 0.31 eV (3% of ωB97M-V's).", "of_which_eV": {"zero-point": -0.23, "spin–orbit": 0.0}, "dissociation_energy_of_MoCp2Me2⁺_into_these_in_ωB97M-V_eV": 5.71}, {"dissociative attachment": "e⁻ + MoCp2Me2 → MoCp2Me⁻ + CH3", "eV": {"ωB97M-V": 1.16, "PBE0-D3(BJ)": 1.12, "r²SCAN-D4": 1.0, "B2GP-PLYP-D3(BJ)": 1.12}, "agreement": "They agree on its sign, and span 0.16 eV (14% of ωB97M-V's).", "of_which_eV": {"zero-point": -0.37, "spin–orbit": 0.0}, "dissociation_energy_of_MoCp2Me2⁻_into_these_in_ωB97M-V_eV": 1.31}, {"dissociative attachment": "e⁻ + MoCp2Me2 → MoCp2Me + CH3⁻", "eV": {"ωB97M-V": 1.76, "PBE0-D3(BJ)": 1.86, "r²SCAN-D4": 1.82, "B2GP-PLYP-D3(BJ)": 2.05}, "agreement": "They agree on its sign, and span 0.29 eV (16% of ωB97M-V's).", "of_which_eV": {"zero-point": -0.3, "spin–orbit": 0.0}, "dissociation_energy_of_MoCp2Me2⁻_into_these_in_ωB97M-V_eV": 1.91}, {"ion pair": "e⁻ + MoCp2Me2 → MoCp2Me⁺ + CH3⁻ + e⁻", "eV": {"ωB97M-V": 7.61, "PBE0-D3(BJ)": 7.62, "r²SCAN-D4": 7.59, "B2GP-PLYP-D3(BJ)": 7.92}, "agreement": "They agree on its sign, and span 0.33 eV (4% of ωB97M-V's).", "of_which_eV": {"zero-point": -0.25, "spin–orbit": 0.0}}]}], "notes": ["In ωB97M-V the lowest dissociative ionisation here is e⁻ + MoCp2Me2 → MoCp2Me⁺ + CH3 + 2 e⁻, at 7.67 eV. It's the lowest in the other methods too.", "In ωB97M-V the lowest dissociative attachment here is e⁻ + MoCp2Me2 → MoCp2Me⁻ + CH3, at 1.16 eV. It's the lowest in the other methods too."]}, "structures": [{"species": "MoCp2Me2", "spin": "singlet", "spins_relaxed": ["singlet", "triplet"], "starts_relaxed": {"by the learned potential": 66, "by DFT": 3}, "in_ωB97X-D3(BJ)": {"parts": [{"part": "Mo", "count": 1, "Hirshfeld_charge_e": 0.48}, {"part": "Cp", "count": 2, "distances_Å": {"Mo–C": [2.239, 2.276, 2.282, 2.344, 2.349]}, "Hirshfeld_charge_e": -0.03}, {"part": "Me", "count": 2, "distances_Å": {"Mo–C": 2.224}, "Hirshfeld_charge_e": -0.21}], "angles_degrees": {"C–Mo–C": [76], "C–Mo–Cp": [105], "Cp–Mo–Cp": [141]}, "zero_point_energy_eV": 6.726, "atoms_Å": "Mo 0.000 0.000 0.000; C 0.054 -2.046 -0.908; C 0.012 -1.107 -1.989; C -1.257 -0.471 -1.922; C -1.970 -0.987 -0.815; C -1.166 -1.956 -0.160; H 0.851 -2.761 -0.728; H 0.767 -0.956 -2.758; H -1.613 0.300 -2.599; H -2.963 -0.675 -0.500; H -1.453 -2.556 0.701; C 0.975 0.898 1.934; C 1.713 1.378 0.827; C 2.261 0.274 0.124; C 1.868 -0.903 0.843; C 1.047 -0.521 1.954; H 0.427 1.512 2.643; H 1.822 2.422 0.544; H 2.910 0.323 -0.748; H 2.197 -1.914 0.624; H 0.619 -1.176 2.710; C -1.663 0.988 1.099; H -1.356 1.956 1.520; H -2.032 0.353 1.923; H -2.509 1.220 0.436; C -0.251 1.952 -1.036; H -0.108 2.800 -0.350; H -1.268 2.075 -1.435; H 0.463 2.058 -1.871"}}, {"species": "MoCp2Me2⁺", "spin": "doublet", "⟨S²⟩_in_ωB97M-V": 0.76, "starts_relaxed": {"by the learned potential": 28, "by DFT": 4}, "in_ωB97X-D3(BJ)": {"parts": [{"part": "Mo", "count": 1, "Hirshfeld_charge_e": 0.62, "Hirshfeld_spin": 0.84}, {"part": "Cp", "count": 1, "distances_Å": {"Mo–C": [2.322, 2.325, 2.325, 2.34, 2.34]}, "Hirshfeld_charge_e": 0.29, "Hirshfeld_spin": 0.04}, {"part": "Cp", "count": 1, "distances_Å": {"Mo–C": [2.31, 2.314, 2.315, 2.343, 2.343]}, "Hirshfeld_charge_e": 0.29, "Hirshfeld_spin": 0.05}, {"part": "Me", "count": 2, "distances_Å": {"Mo–C": 2.186}, "Hirshfeld_charge_e": -0.1, "Hirshfeld_spin": 0.03}], "angles_degrees": {"C–Mo–C": [82], "C–Mo–Cp": [105, 106], "Cp–Mo–Cp": [139]}, "zero_point_energy_eV": 6.762, "atoms_Å": "Mo 0.000 0.000 0.000; C 0.220 -1.858 -1.381; C -0.374 -0.834 -2.154; C -1.631 -0.525 -1.566; C -1.832 -1.384 -0.450; C -0.684 -2.198 -0.325; H 1.194 -2.310 -1.561; H 0.063 -0.352 -3.027; H -2.327 0.234 -1.917; H -2.703 -1.395 0.204; H -0.519 -2.956 0.441; C 0.853 0.880 1.997; C 1.749 1.232 0.954; C 2.279 0.035 0.403; C 1.720 -1.056 1.124; C 0.822 -0.536 2.096; H 0.302 1.573 2.629; H 2.007 2.242 0.645; H 2.992 -0.031 -0.419; H 1.939 -2.110 0.956; H 0.224 -1.116 2.799; C -1.644 1.136 0.887; H -1.324 2.146 1.172; H -2.022 0.620 1.784; H -2.472 1.244 0.175; C 0.168 1.808 -1.216; H 0.187 2.710 -0.592; H -0.685 1.901 -1.899; H 1.092 1.777 -1.817"}}, {"species": "MoCp2Me2⁻", "spin": "doublet", "⟨S²⟩_in_ωB97M-V": 0.76, "spins_relaxed": ["doublet", "quartet"], "electronic_energies_of_other_low_spins_over_this_one_eV": {"quartet": {"ωB97M-V": 0.2, "PBE0-D3(BJ)": 0.18, "r²SCAN-D4": 0.18, "B2GP-PLYP-D3(BJ)": 0.48}}, "starts_relaxed": {"by the learned potential": 56, "by DFT": 5}, "in_ωB97X-D3(BJ)": {"parts": [{"part": "Mo", "count": 1, "Hirshfeld_charge_e": 0.48, "Hirshfeld_spin": 0.69}, {"part": "Cp", "count": 1, "distances_Å": {"Mo–C": [2.294, 2.313, 2.313, 2.371, 2.372]}, "Hirshfeld_charge_e": -0.36, "Hirshfeld_spin": 0.06}, {"part": "Cp", "count": 1, "distances_Å": {"Mo–C": [2.184, 2.367, 2.367, 2.826, 2.826]}, "Hirshfeld_charge_e": -0.48, "Hirshfeld_spin": 0.21}, {"part": "Me", "count": 2, "distances_Å": {"Mo–C": 2.22}, "Hirshfeld_charge_e": -0.32, "Hirshfeld_spin": 0.02}], "angles_degrees": {"C–Mo–C": [78], "C–Mo–Cp": [110, 111], "Cp–Mo–Cp": [126]}, "zero_point_energy_eV": 6.502, "atoms_Å": "Mo 0.000 0.000 0.000; C -1.641 -0.374 1.671; C -0.966 -1.594 1.370; C -1.266 -1.913 0.004; C -2.077 -0.862 -0.541; C -2.314 0.070 0.513; H -1.580 0.170 2.612; H -0.388 -2.196 2.072; H -0.933 -2.801 -0.530; H -2.492 -0.809 -1.547; H -2.856 1.010 0.420; C 1.749 -2.012 -0.938; C 1.085 -1.575 -2.081; C 1.095 -0.133 -2.094; C 1.919 0.301 -0.999; C 2.197 -0.859 -0.197; H 1.805 -3.047 -0.589; H 0.531 -2.207 -2.779; H 0.748 0.499 -2.913; H 2.307 1.307 -0.839; H 2.838 -0.880 0.685; C 0.835 1.188 1.679; H 1.735 1.742 1.347; H 0.134 1.954 2.066; H 1.141 0.557 2.538; C -0.504 2.068 -0.627; H -0.964 2.671 0.180; H -1.195 2.096 -1.495; H 0.413 2.612 -0.927"}}], "notes_on_the_results": {"doubts": ["The doublet of MoCpMe2 lies too close to its quartet to be sure of its spin.", "The singlet of MoCpMe2⁺ lies too close to its triplet to be sure of its spin.", "The quintet of MoCpMe2⁻ lies too close to its triplet to be sure of its spin.", "The methods disagree on the spin of MoCp2Me⁺: the singlet is lower in B2GP-PLYP-D3(BJ), by up to 0.06 eV. The relaxed MoCp2Me⁺ is taken as the triplet in every method.", "In ωB97M-V, MoCp2Me2 at the anion's structure is a mixture of spins (⟨S²⟩ is 0.29, against 0.00 for a pure singlet), and no energy is corrected for that."]}, "run_times": ["search over shapes, conformers and spins, with the learned potential OrbMol-v2, 3 runs (19 to 29 atoms): 95 to 505 s each on 4 vCPUs (AMD EPYC).", "ωB97X-D3(BJ) relaxations of a neutral species, with its vibrations, and its single points in four functionals and with spin–orbit coupling, and its ions at that structure, its Hartree–Fock orbitals and its dipole in small fields, in PySCF, 2 runs (25 to 29 atoms): 2,063 to 3,183 s each on 16 vCPUs (AMD EPYC).", "search over the ions' shapes, conformers and spins, with the learned potential OrbMol-v2, 5 runs (4 to 29 atoms): 24 to 763 s each on 4 vCPUs (AMD EPYC).", "ωB97X-D3(BJ) relaxations of a cation, with its vibrations, and its single points in four functionals and with spin–orbit coupling, in PySCF, 2 runs (25 to 29 atoms): 2,432 to 5,082 s each on 16 vCPUs (AMD EPYC).", "ωB97X-D3(BJ) relaxations of an anion, with its vibrations, and its single points in four functionals and with spin–orbit coupling, in PySCF, 2 runs (25 to 29 atoms): 2,274 to 6,030 s each on 16 vCPUs (AMD EPYC, Intel Xeon).", "ωB97X-D3(BJ) relaxations of a neutral species, with its vibrations, and its single points in four functionals and with spin–orbit coupling, and its ions at that structure, its Hartree–Fock orbitals and its dipole in small fields, in PySCF (19 atoms): 2,876 s on 8 vCPUs (AMD EPYC).", "ωB97X-D3(BJ) relaxations of a cation, with its vibrations, and its single points in four functionals and with spin–orbit coupling, in PySCF (19 atoms): 2,122 s on 8 vCPUs (AMD EPYC).", "ωB97X-D3(BJ) relaxations of an anion, with its vibrations, and its single points in four functionals and with spin–orbit coupling, in PySCF (19 atoms): 3,478 s on 8 vCPUs (AMD EPYC).", "ωB97X-D3(BJ) relaxations of a neutral species, with its vibrations, and its single points in four functionals and with spin–orbit coupling, and its ions at that structure, its Hartree–Fock orbitals and its dipole in small fields, in PySCF, 2 runs (4 to 10 atoms): 35 to 519 s each on 4 vCPUs (AMD EPYC).", "ωB97X-D3(BJ) relaxations of a cation, with its vibrations, and its single points in four functionals and with spin–orbit coupling, in PySCF, 2 runs (4 to 10 atoms): 17 to 537 s each on 4 vCPUs (AMD EPYC).", "ωB97X-D3(BJ) relaxations of an anion, with its vibrations, and its single points in four functionals and with spin–orbit coupling, in PySCF, 2 runs (4 to 10 atoms): 29 to 441 s each on 4 vCPUs (AMD EPYC).", "a repeat of two charges' ωB97M-V single points, for the orbital between them, in PySCF (29 atoms): 703 s on 16 vCPUs (Intel Xeon)."]}